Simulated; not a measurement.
{"formula": "Ba5Bi2", "space_group": "C2/c", "property": "magnetic ground state among collinear orders", "method": {"name": "r²SCAN+rVV10", "program": "dft", "known_error": "On insulators without a U in our tests, it told rightly whether a magnet has a net moment or is an antiferromagnet in 124 of 135, missed measured ordered moments by 0.4 μB on average, and gave an order to 9 of 22 that really have none. Its competing phases and elements may have used any of our builds. Put on one zero, their energies agreed within 0.13 meV per atom in nine of ten, but about one magnetic run in fifty ended in another state."}, "notes": ["The moments are spins alone, and a site's is that within a sphere whose radius is about 0.4 of its atom's shortest bond.", "A label such as Ba1 counts that element's sites, in the structure's order.", "The values leave out spin–orbit coupling.", "Without spin–orbit coupling, the gap in r²SCAN+rVV10 of a compound of Pb, Bi or Po can be far wider than the real one, as it is in PbTe and Bi₂Te₃."], "caution": "Some of these results are doubtful; see the notes after them.", "values": {"magnetic_order": "ferrimagnetic", "kind_of_order_is_decided_in_this_method": false, "net_moment_μB_per_formula_unit": 0.0, "site_moments_μB": {"Ba1": 0.06, "Ba2": [0.13, -0.03], "Ba3": -0.06}, "list_of_orders": [{"order": "weak moments", "energy_meV_per_magnetic_atom": -29}, {"order": "parallel spins", "energy_meV_per_magnetic_atom": -23}, {"order": "spins opposed in all of the Ba2–Ba2 pairs at 4.25 Å and none at 6.46 Å", "energy_meV_per_magnetic_atom": -13.2}, {"order": "parallel spins (0.2 μB on Ba)", "energy_meV_per_magnetic_atom": 0}]}, "structure": {"cell": {"a": 18.917, "b": 7.81, "c": 9.388, "beta": 97.6}, "sites": [["Ba", "4e", 0, 0.1076, 0.25], ["Ba", "8f", 0.0887, 0.385, 0.925], ["Ba", "8f", 0.2222, 0.0838, 0.3194], ["Bi", "8f", 0.1067, 0.1863, 0.5861]], "relaxed_in": "r²SCAN+rVV10", "starting_structure": "a calculated one from the Alexandria database"}, "ground_state": {"method": "r²SCAN+rVV10", "program": "dft", "energy_above_hull_meV_per_atom": 27}, "notes_on_the_results": {"notes": ["By their coarse meshes of k-points, the list's energies can be several meV off.", "The magnetic order is undecided, since a rougher run with opposed spins, which are slight within the atomic spheres, ended near or below parallel spins and wasn't followed up. The values are for the lowest of the other states. Spins are opposed in all of the Ba2–Ba3 pairs at 4.32 Å and in all at 4.50 Å.", "This is the lowest state, but for one that is told of below, found from 53 collinear starts. The list's distances and energies, per magnetic atom, are from rougher runs with fewer k-points, on the structure relaxed from parallel spins. With the two compared states relaxed and with the full k-points, the best other state whose large spins aren't parallel (spins opposed in all of the Ba2–Ba2 pairs at 4.25 Å, none of Ba2–Ba3 at 4.28 Å, half at 4.59 Å and none of Ba2–Ba2 at 6.46 Å) lies 15.7 meV per magnetic atom higher. The list leaves out further states, from −17.2 up. One rougher run, whose opposed spins are slight within the atomic spheres, ended 29 meV per magnetic atom below parallel spins, and isn't counted among the other states. So parallel spins may lead by less or not at all. The atoms that count as magnetic here are 2/5 of the Ba.", "In its magnetic order, a distortion shifts atoms by up to 0.04 Å, which is averaged out in the structure that is given."]}}